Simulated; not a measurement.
{"film": "amorphous In–Ga–Zn oxide (In:Ga:Zn = 1:2:1)", "defect": "an oxygen vacancy", "series": "Oxygen vacancies in amorphous In–Ga–Zn oxide (In:Ga:Zn = 1:2:1), from site to site", "method": "Plane-wave PAW DFT in our DFT code, at the one k-point (¼, ¼, ¼) and at the film's own fixed lattice. r²SCAN found the structures, with the middle of a smooth cutoff at 330 eV in the searches and then at 540 eV. HSE06, DD-PBE0 and HISS are single points at those structures, at 510 eV. DD-PBE0 has 1/ε∞ = 0.287 of exact exchange, by the film's calculated ε∞, and HISS is a double range-separated hybrid. An even number of electrons was relaxed without spin, and then tested for a lower magnetic state in r²SCAN, but in the hybrids only at saddles with a narrow gap. \"HSE06, relaxed\" is no single point, but has each structure converged again in HSE06. At each charge DFT relaxed starting structures about the site, and for a full shell that stayed there a learned potential proposed more. The lowest form at the site was taken, which needn't be the lowest in the cell. Where hops were searched, it then settled, step by step, into any lower minimum that it reaches with its electrons kept, either over less than 0.2 eV or, if that minimum is no hop away, by a way no higher than its lowest hop. Values are for the settled form unless they say otherwise. A vacancy lies at that O site of the perfect film which is left over when all O are matched to those by the least movement, so it can move while trapped electrons stay on some of the same metals. An ionised one often settles at another site, and its main level then includes that move. Annealing, which wasn't done, would let an ionised one find lower sites and the glass close up further about it, and so raise its levels. A formation energy has the Fermi level at the conduction edge, counts O from ½O₂ and H from ½H₂ at rest, and has Kumagai and Oba's correction for a charge's images. A level (q/q′) is the Fermi level at which those charges tie. Levels are counted from the same method's conduction edge in the perfect cell, with its atoms at rest, so a negative one is in the gap and a positive one in the band. That edge is at Γ, from a 2×2×2 mesh. Electrons that spread over more than a quarter of the atoms are the band's, and give no value. Atoms' shares and charges, lengths and harmonic wavenumbers are r²SCAN's. A free energy adds the ideal gas and three modes for each atom that comes or goes, and no other change in the film's vibrations or edges. To see whether the glass itself had relaxed, each full shell's form was undone, with any missing O put back in the best of up to 25 holes. A form one hop away wasn't, and may include such a gain. It's the end of one of the lowest few hops, and others may end lower. In, Ga and Zn count as bonded to O within 2.65, 2.35 and 2.5 Å, and to H within 2.45, 2.2 and 2.25. A bond to O is broken or made if it passes that by 0.15 Å on both sides. Coordinates are in Å from the O, the vacant site, the H or the middle of two H.", "film's_making": "The film is modelled by 8 cubic, periodic and stoichiometric cells of 171 atoms, with no surface and no hydrogen of their own. A learned potential cooled each from a melt, at 10 K/ps from 1,900 to 700 K, at no pressure. r²SCAN relaxed the cells to zero pressure, though a cube keeps a shear stress of about 1 GPa, and aged them: it put a vacancy (neutral, and +2) or a proton at each O, or a hydride beside each metal atom, relaxed, undid that and relaxed again, and kept any form that was over 0.04 eV lower with no O–O or metal–metal bond. A wider search can still find lower ones. A sputtered or ALD film isn't made so, and its structure may differ.", "known_errors": "At 34 sites r²SCAN's search was repeated with twice the effort and another seed. Of their 60 forms, 49 kept their energy within 0.05 eV. Seven came out lower, by up to 0.4 eV (about 30% of r²SCAN's gap), and four higher, by up to 0.75. Forms in five compositions were relaxed again in cells eight times as large, in r²SCAN at the lower cutoff and with no new search. Some bare vacancies then gave their electrons to the band, and fell by 0.4 to 1.5 eV (30% of r²SCAN's gap or more), so the small cell can hold forms that a film wouldn't. They were all three neutral ones whose filled level lay within 0.3 eV of the conduction edge, three of 13 from there to 0.7, and seven of nine at +1 within 0.6, but none of 13 deeper forms. With electrons kept at the defect, 39 levels moved by 0.05 eV (root mean square; 4% of that gap), and 81 formation energies by 0.06, but 20 others, in which more than five atoms move over 0.5 Å, by 0.18 (15%). At the same structures, 16 r²SCAN levels differed in VASP by 0.04 eV, and 40 formation energies by 0.07 (root mean squares; 3 and 5% of the gap). From each method's conduction edge, 29 levels lay on average 0.57 eV higher in r²SCAN than in the RPA with G₀W₀'s edge, and 0.40 higher in HSE06 (19 and 14% of G₀W₀'s gap). DD-PBE0's and HISS's differed from the RPA's by 2 and 5% of it (root mean squares), though their gaps are 17% wider. Where the ionised vacancy barely stays at its site, how far it settles depends on the search. ", "lab_check": "We found no measured thermodynamic level or formation energy of this defect in an amorphous film, so those and their trends with composition are unchecked. In crystalline ZnO, each method makes the vacancy deep, with no stable +1 charge, as is observed. Its filled level's depth there was 32% (1.0 eV) less than its absorption peak's energy in HSE06, which misses our bar of 0.8 eV, and 9 to 11% less in DD-PBE0 and HISS. With no bar set, 53 neutral vacancies' filled levels in amorphous InGaZnO₄ were compared with the mean optical depths of states in two sorts of transistor, which were put down to vacancies only by comparison with DFT. On average HSE06's were 17 and 31% too shallow, DD-PBE0's 36 and 13% too deep, and HISS's within 15%. HSE06's gap of amorphous InGaZnO₄ is 21% under measured ones, and DD-PBE0's and HISS's are 8 to 9% over.", "cell": {"atoms": "In18 Ga36 Zn18 O99", "side_Å": 12.86, "film's_density_g/cm³": 5.66}, "site": "cell 1, site 118 (InGa2Zn), an O that was chosen at random, apart from its cell's others", "that_O_in_the_perfect_film": {"its_metals_(and_how_many_O_each_has)": "Ga at 1.85 Å (4 O), Zn at 2.07 Å (5 O), Ga at 2.14 Å (5 O), In at 2.24 Å (6 O)", "Bader_charge_e": -1.32, "electron's_potential_energy_over_the_mean_at_O_eV": 0.04, "atoms_within_3.5_Å_xyz": "O 0.00 0.00 0.00; Ga 1.13 -1.27 -0.74; Zn 1.13 0.89 1.49; Ga -1.62 -0.53 1.29; In -1.34 1.13 -1.40; O -0.45 -0.04 2.62; O -2.65 0.58 0.16; O 1.43 -2.46 0.63; O 0.43 1.40 -2.55; O -1.55 -2.35 0.93; O 1.66 2.58 -0.04; O 0.46 -1.96 -2.32; O 2.84 -0.75 -1.26; O -1.25 2.96 -0.33; O -1.72 -0.66 -2.75; O 2.84 0.08 2.00; O 0.51 2.66 2.20"}, "cell's_gap_eV": {"r²SCAN": 1.49, "HSE06": 2.67, "DD-PBE0": 3.74, "HISS": 3.58, "HSE06, relaxed": 2.74}, "calculated_static_permittivity_in_the_correction": 12.2, "charges": [{"charge": "+2", "starting_structures": "30, of which 2 went to another place or bonding", "film's_change": {"furthest_move": "Ga by 0.98 Å", "move_over_0.5_Å": "1 Ga and 1 O", "bonds_broken": "1 In–O and 1 Zn–O", "bonds_made": "1 In–O and 1 Ga–O"}, "atoms_within_3.5_Å_xyz": "Ga -1.78 -0.60 1.44; O -0.33 -0.14 2.46; Zn 1.30 1.01 1.86; In -1.52 1.27 -1.56; O -2.50 0.51 0.14; O 1.42 -2.34 0.71; Ga 1.71 -2.01 -1.05; O 0.37 1.37 -2.47; O 0.32 -1.84 -2.20; O -1.54 -2.33 0.88; O 1.66 2.54 0.00; O -1.26 2.94 -0.32; O 2.94 -0.63 -1.17; O -1.76 -0.56 -2.78", "formation_energy_eV": {"r²SCAN": 4.08, "HSE06": 4.23, "DD-PBE0": 5.15, "HISS": 5.17, "HSE06, relaxed": 4.29}, "of_which_the_images'_correction_in_r²SCAN_eV": 0.43, "a_lower_form_one_hop_away": {"hop": "the vacancy moves", "barrier_in_r²SCAN_eV": 0.3, "formation_energy_eV": {"r²SCAN": 2.31, "HSE06": 2.48, "DD-PBE0": 3.4, "HISS": 3.4, "HSE06, relaxed": 2.56}}}, {"charge": "+1", "starting_structures": "5, of which 1 gave electrons to the conduction band", "trapped_electrons": {"of_the_highest_filled_level": "Ga with 3 O has 34% (and gains 0.55 e), Zn with 4 O has 6% (and gains 0.07 e)", "closest_of_those_metals": "Ga–Zn at 3.26 Å, against 3.10 in the perfect film"}, "film's_change": {"furthest_move": "Zn by 0.35 Å", "bonds_broken": "1 Zn–O"}, "trapped_electrons'_Kohn–Sham_level_eV": {"r²SCAN": -0.72, "HSE06": -1.28, "DD-PBE0": -2.23, "HISS": -1.86, "HSE06, relaxed": -1.29}, "formation_energy_eV": {"r²SCAN": 4.53, "HSE06": 4.59, "DD-PBE0": 5.11, "HISS": 5.32, "HSE06, relaxed": 4.62}, "of_which_the_images'_correction_in_r²SCAN_eV": 0.12}, {"charge": "0", "starting_structures": "35, of which 5 gave electrons to the conduction band", "trapped_electrons": {"of_the_highest_filled_level": "Ga with 3 O has 20% (and gains 0.63 e), In with 4 O has 17% (and gains 0.60 e)", "closest_of_those_metals": "Ga–In at 2.67 Å, against 3.50 in the perfect film"}, "film's_change": {"furthest_move": "In by 0.81 Å", "move_over_0.5_Å": "1 In, 1 O and 2 Zn", "bonds_broken": "1 In–O, 1 Ga–O and 3 Zn–O", "bonds_made": "1 Zn–O"}, "atoms_within_3.5_Å_xyz": "In -0.76 0.75 -0.96; Ga 1.10 -1.15 -0.75; Zn 1.25 0.67 2.01; Ga -1.89 -0.73 1.46; O -0.42 -0.29 2.50; O -2.61 0.38 0.13; O 1.40 -2.40 0.60; O -1.13 2.69 -0.17; O -1.57 -2.43 0.86; O 0.44 1.48 -2.60; O 1.67 2.52 -0.05; O 0.56 -1.93 -2.41; O 2.86 -0.75 -1.26; O -1.68 -0.69 -2.72; O 0.64 2.43 2.38", "trapped_electrons'_Kohn–Sham_level_eV": {"r²SCAN": -1.24, "HSE06": -1.95, "DD-PBE0": -2.92, "HISS": -2.58, "HSE06, relaxed": -2.0}, "formation_energy_eV": {"r²SCAN": 4.19, "HSE06": 3.94, "DD-PBE0": 4.01, "HISS": 4.31, "HSE06, relaxed": 3.94}, "a_lower_form_one_hop_away": {"hop": "the vacancy moves", "barrier_in_r²SCAN_eV": 3.0, "formation_energy_eV": {"r²SCAN": 3.92, "HSE06": 3.77, "DD-PBE0": 3.86, "HISS": 4.22, "HSE06, relaxed": 3.77}}}], "level_(+2/0)_from_the_conduction_edge_eV": {"r²SCAN": 0.05, "HSE06": -0.14, "DD-PBE0": -0.57, "HISS": -0.43, "HSE06, relaxed": -0.17}, "that_level_with_the_lower_forms_one_hop_away_eV": {"r²SCAN": 0.81, "HSE06": 0.65, "DD-PBE0": 0.23, "HISS": 0.41, "HSE06, relaxed": 0.61}, "stable_charge_at_the_conduction_edge,_before_any_hop": {"r²SCAN": "+2", "HSE06": "0", "DD-PBE0": "0", "HISS": "0", "HSE06, relaxed": "0"}, "those_methods_agree_on_it": false, "levels_with_every_charge_at_the_chosen_site_eV": {"(+2/+1)": {"r²SCAN": 0.45, "HSE06": 0.36, "DD-PBE0": -0.05, "HISS": 0.15, "HSE06, relaxed": 0.33}, "(+1/0)": {"r²SCAN": -0.34, "HSE06": -0.65, "DD-PBE0": -1.09, "HISS": -1.01, "HSE06, relaxed": -0.68}}, "correlation_energy_U_there,_the_second_electron's_level_less_the_first's_eV": {"r²SCAN": -0.79, "HSE06": -1.01, "DD-PBE0": -1.05, "HISS": -1.16, "HSE06, relaxed": -1.01}, "notes": ["In HSE06, DD-PBE0, HISS and relaxed HSE06, the other charge is the stable one after that hop."], "note_on_the_runs": "A run of rough relaxations has up to four, with the time of all and the steps of the longest.", "run_times": ["rough r²SCAN relaxations of a search, in our DFT code, 29 runs (170 to 171 atoms): 60 to 728 s each on 8 vCPUs (AMD EPYC).", "relaxations with a learned potential, and not DFT, 2 runs (170 atoms): 6 to 8 s each on one shared H100.", "r²SCAN relaxation and single point, in our DFT code, 4 runs (170 to 171 atoms): 183 to 310 s each on 8 vCPUs (AMD EPYC).", "single points in HSE06, DD-PBE0, HISS, with the search for lower states, in our DFT code, 3 runs (170 to 171 atoms): 38 to 44 s each on one H200.", "HSE06 relaxation and single point, in our DFT code, 3 runs (170 to 171 atoms): 20 to 29 s each on one H200.", "rough r²SCAN relaxations of a search, in our DFT code, 2 runs (170 atoms): 147 to 294 s each on 4 vCPUs (AMD EPYC).", "single points in HSE06, DD-PBE0, HISS, with the search for lower states, in our DFT code (170 atoms): 145 s on one H100.", "HSE06 relaxation and single point, in our DFT code (170 atoms): 59 s on one H100.", "the molecule O₂ in each method, in our DFT code (2 atoms): 88 s on one H200.", "r²SCAN force constants by finite differences, in our DFT code (171 atoms): 244 s on 8 vCPUs (AMD EPYC).", "r²SCAN relaxation and single point, in our DFT code (171 atoms): 17 s on one H200.", "single points in r²SCAN, HSE06, DD-PBE0, HISS, with the search for lower states, in our DFT code (171 atoms): 133 s on one H200.", "single points in HSE06, with the search for lower states, in our DFT code (171 atoms): 36 s on one H200."]}